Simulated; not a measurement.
{"material": "amorphous Ni₅₄Pt₂₈Al₁₈", "nominal_atomic_percent": {"Al": 18.0, "Ni": 54.0, "Pt": 28.0}, "how_its_cells_were_made": "The learned potential PET-MAD-S 1.6 cooled 6 melts of about 100 atoms (starting temperature 1800 to 2200 K) at 19 to 200 K/ps, with its pressure corrected to DFT's, to 45% of their starting temperature, and then to 300 K in a few ps. VASP, in r²SCAN at one k-point, without spin, then relaxed each glass's atoms and volume at 0 K. So fast a quench leaves more disorder than a real glass has, and the composition may really crystallise or unmix.", "cell": "Number 1 of 6. One cell's values scatter about the glass's.", "atoms_in_the_cell": {"Al": 18, "Ni": 54, "Pt": 28}, "structure": {"method": "A learned potential's quench, relaxed in r²SCAN by VASP.", "cubic_cell_side_angstrom": 10.797, "positions_angstrom": {"Al": [[7.92, 7.06, 0.79], [5.39, 2.69, 10.07], [2.81, 2.62, 6.76], [7.96, 9.94, 3.51], [4.41, 6.93, 10.61], [2.34, 3.1, 0.75], [2.5, 2.1, 4.01], [10.22, 5.0, 1.41], [1.51, 10.2, 10.57], [5.7, 9.74, 7.73], [9.5, 1.83, 6.34], [6.5, 3.57, 4.06], [8.16, 10.29, 9.22], [5.78, 1.34, 6.11], [1.33, 9.52, 6.36], [8.61, 7.34, 4.93], [6.84, 6.49, 9.05], [6.1, 5.3, 6.7]], "Ni": [[5.06, 8.01, 3.85], [0.07, 1.6, 3.63], [4.98, 5.06, 9.15], [2.05, 0.41, 8.03], [3.59, 7.75, 1.96], [10.54, 8.81, 0.53], [7.45, 1.31, 0.04], [4.44, 4.44, 0.58], [10.68, 6.34, 8.4], [1.8, 5.71, 4.82], [7.34, 3.1, 6.63], [2.22, 7.9, 0.08], [6.67, 4.99, 0.17], [5.67, 8.79, 1.65], [3.91, 10.12, 3.14], [8.5, 3.43, 0.53], [7.24, 4.07, 8.8], [5.45, 0.18, 10.32], [3.92, 8.81, 6.41], [0.2, 6.67, 10.7], [1.66, 9.2, 2.05], [2.36, 5.5, 0.73], [0.62, 2.49, 7.77], [1.32, 4.7, 7.4], [3.59, 5.83, 3.29], [4.35, 0.97, 8.1], [10.38, 10.33, 2.37], [8.93, 5.36, 9.97], [0.22, 7.9, 4.63], [9.8, 0.33, 0.03], [3.26, 1.06, 10.16], [4.69, 7.2, 8.07], [3.73, 9.94, 0.82], [1.56, 10.47, 4.03], [5.51, 6.28, 1.92], [4.01, 3.64, 2.63], [8.35, 6.32, 7.35], [2.45, 6.15, 9.18], [10.19, 5.73, 3.73], [5.84, 10.06, 4.75], [9.41, 3.42, 3.28], [3.58, 5.13, 7.26], [4.36, 1.65, 1.29], [10.67, 2.57, 1.31], [9.59, 8.02, 2.69], [1.05, 1.13, 5.87], [6.19, 0.26, 1.98], [9.17, 2.21, 9.29], [4.19, 6.56, 5.58], [7.24, 7.69, 3.03], [6.38, 2.93, 1.69], [5.09, 3.24, 7.55], [10.52, 6.02, 6.08], [6.14, 5.93, 4.3]], "Pt": [[7.81, 10.33, 6.6], [1.39, 4.09, 2.86], [2.64, 8.22, 4.31], [8.64, 1.33, 2.12], [9.75, 8.4, 6.87], [0.89, 8.62, 8.83], [6.83, 1.46, 8.43], [1.1, 6.86, 2.36], [7.82, 1.5, 4.6], [2.0, 7.13, 6.86], [1.87, 0.91, 1.82], [8.35, 4.84, 5.21], [8.09, 9.54, 1.02], [7.8, 5.17, 2.44], [8.94, 7.92, 9.46], [6.43, 7.85, 6.13], [4.2, 4.0, 5.1], [3.0, 3.44, 9.14], [3.6, 9.37, 9.1], [6.19, 8.63, 9.95], [9.99, 10.33, 4.91], [10.27, 0.14, 8.0], [0.85, 1.65, 9.99], [9.53, 4.1, 7.63], [3.49, 0.36, 5.71], [5.01, 1.6, 3.74], [0.46, 4.31, 9.95], [0.36, 3.55, 5.33]]}}, "density": {"method": "The volume that VASP's r²SCAN gave after the learned potential's quench.", "known_error": "Against 31 measured amorphous metals it was 3% high on average, and its root-mean-square error in a change was 9%.", "g_per_cm3": 12.0}, "resistivity": {"method": "Calculated by the Kubo–Greenwood formula, in r²SCAN without spin, by our plane-wave PAW DFT code, at 500 eV on a shifted 3×3×3 mesh. The formula's delta function is broadened to a half-width of 0.1 eV at 1/e of its height. The conductivity is averaged over the axes. The structure is VASP's relaxed one, with no thermal motion, so the temperature enters only by the Fermi function. Spin–orbit coupling, localisation beyond the cell, and a real sample's impurities, voids and surfaces are left out.", "known_error": "It narrowly missed our bar on 93 measured amorphous metals with under 40% of Mn, Fe and Co. It was about 10% low on average, and the root-mean-square error of the logarithm was 26% (32% among films), against 53% for one constant. By a split made afterwards, the 71 that are based on transition metals give 21% against 28%, with 83% of clearly different pairs in the right order, where our bar is 85%. All ten that measure over 300 µΩ cm came out at 0.4 to 0.7 of that. Only one of the 93 held nitrogen, and none was a boride or phosphide of an early transition metal.", "cautions": ["Some of these results are doubtful; see the notes after them."], "at_300_k_microohm_cm": 91.9, "at_other_broadenings_microohm_cm": {"0.05 eV": 90.0, "0.2 eV": 99.5, "0.4 eV": 114.0}, "notes_on_the_results": {"cautions": ["In this cell, the program found no broadening at which the conductivity is level at 300 K.", "Among the 16 checked alloys that were calculated at under 100 µΩ cm, one constant did nearly as well as this method (27% against 24%), and so good a conductor can need a larger cell."]}}, "density_of_states": {"method": "Our sums over the same levels, in r²SCAN without spin, by our plane-wave PAW DFT code, each broadened by exp(−x²/s²) with s = 0.15 eV, and counting both spins.", "known_error": "It wasn't checked against measurements. A measured Sommerfeld coefficient is larger than the bare one, by the electrons' coupling to vibrations and spins.", "at_the_fermi_level_per_ev_and_atom": 1.2}, "run_times": ["r²SCAN ground state and Kubo–Greenwood sums in our DFT code (100 atoms): 219 s on 16 vCPUs (AMD EPYC)."]}